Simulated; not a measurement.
{"formula": "CrMnP", "space_group": "Pnma", "property": "Bader charges", "method": {"name": "r²SCAN, with Bader's analysis of the density", "program": "our DFT code", "known_error": "In our tests on over 100 crystals, our DFT code's and VASP's mean charges of an element differed by 0.01 e in the median, and by about 0.3 e at most, in perchlorates, where our DFT code's match a calculation with all the electrons."}, "notes": ["A Bader charge is not an oxidation state: in a salt it's usually smaller, and in an alloy it also counts how the atoms share the space.", "Our own script averages the atoms' charges, and gives any maximum of the density on a bond between two like atoms of a non-metal or metalloid to those atoms.", "Electrons between the atoms, as in an electride, count as an atom's unless the density has a maximum there.", "The remaining notes are on the crystal's structure and ground state.", "r²SCAN can give a metal moments that are too large, or that the real one lacks, and can choose the wrong order.", "r²SCAN's large moments on Cr made several metals' volumes over 5% too large in our tests."], "caution": "The crystal's structure or ground state is in some doubt; see the notes after the results.", "values": {"mean_charges_e": {"Cr": 0.9, "Mn": 0.36, "P": -1.26}, "mean_basin_volumes_Å3": {"Cr": 10.1, "Mn": 10.3, "P": 15.4}}, "structure": {"cell": {"a": 6.071, "b": 3.432, "c": 6.886}, "sites": [["Cr", "4c", 0.0353, 0.25, 0.1664], ["Mn", "4c", 0.1389, 0.25, 0.5565], ["P", "4c", 0.2601, 0.25, 0.8617]], "relaxed_in": "r²SCAN", "starting_structure": "a calculated one from the Open Quantum Materials Database"}, "ground_state": {"method": "r²SCAN", "program": "our DFT code", "energy_above_hull_meV_per_atom": 0, "magnetic_order": "antiferromagnetic"}, "notes_on_the_results": {"notes": ["The remaining notes are on the crystal's structure and ground state.", "A non-collinear magnetic order, of which none was calculated, is likely to be lower.", "In its magnetic order, a distortion shifts atoms by up to 0.04 Å, which is averaged out in the structure that is given."]}, "run_times": {"this_property": ["Our DFT code, r²SCAN single point with Bader charges (24 atoms, 300 k-points, spin-polarised): 2.2 min on 16 vCPUs (AMD EPYC)."]}}